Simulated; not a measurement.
{"fragment": "H", "formula": "H", "covered_by": "I*, 7 in the cell, or 6.3 a nm²", "face": "Mo(321)", "about": "Part of a network of reactions for the thermal atomic layer deposition of Mo on itself. The slab was cut from the crystal at rev-vdW-DF2's lattice (a = 3.149 Å), and is 8.2 Å thick, with its lowest 45% of atoms held. It has narrow (110) terraces, between close-packed steps. In rev-vdW-DF2's tests of this slab with Cl, CO and an adatom, a finer k-mesh than the energies' moved an energy of adsorption by up to 0.02 eV (0.9%), a wider cell (where the site was the same) by 0.010 eV (0.5%), and more held layers by 0.007 eV (0.4%), where the percentages are of those energies' mean size.", "method": "Plane-wave PAW DFT in our DFT code. rev-vdW-DF2 made the structures and vibrations, from starts that learned potentials proposed, and r²SCAN+rVV10, optB88-vdW and RPBE are single points on those structures. optB88-vdW is close kin to rev-vdW-DF2, so their agreement shows little. RPBE has no dispersion, so it binds large fragments too weakly, to the slab and to each other. A star marks what is adsorbed. Energies are electronic, with no zero-point energy unless they say so. PET-MAD ran with D3 dispersion. The slab is Mo66, with its lowest 30 atoms held, in a cell of 1.11 nm² by 25 Å, with a dipole correction. Its k-mesh is 2×2 shifted for structures and 3×3 for energies, which are extrapolated from a Gaussian smearing of 0.2 eV. Each energy had a search for lower electronic states. rev-vdW-DF2's also tested for a magnet, and the other methods have spin only where it found one. In a bond or a structure the slab's atoms are marked (s) and the layer's (l), and z is from the slab's highest atom under the layer alone. Atoms count as bonded within 1.22 times the sum of their covalent radii plus 0.1 Å, and hollows of different stacking aren't told apart. Wavenumbers are with the slab held still, so by the reduced mass the stretch of a bond to one of its atoms is too low, by up to about half where that atom is much the lighter. The layer is held still too, so the stretch of a heavy atom's bond to one of its light atoms can be several times too low. The layer's copies are spectators, and whatever the equation names is added to them. Every structure has that same count, which stay whole on the slab but are arranged anew, and its energy is taken against the layer alone, as its own search arranged it, which needn't be the lowest way. What is added can squeeze the spectators into the rest of a small cell, which can cost more than on a wide face at this coverage. Only a metal atom that is added, bare or in a complex, may bond to spectators, and not if one of its ligands is their like. Any other bond to one counts as another species, and so as another step. Whether such a layer would form, or last at a process's temperature, isn't tested here.", "the_layer_alone_in_rev-vdW-DF2": {"copies_by_their_bonds": {"I to 3 Mo": 3, "I to 2 Mo": 3, "I to 5 Mo": 1}}, "known_errors": ["Against 9 binding energies of H, O and small molecules on Ru, Rh and Ir, derived from measurements, the mean absolute error was 0.33 eV (29% of the mean size) in rev-vdW-DF2, 0.49 (43%) in r²SCAN+rVV10, 0.33 (29%) in optB88-vdW and 0.29 (25%) in RPBE. In rev-vdW-DF2, all of them were too strong. RPBE's error is mostly that of NH₃ and two alkanes, which it binds too weakly or not at all. In rev-vdW-DF2, 7 differences between them of over 0.2 eV (0.61 on average) were 25% off, and 100% had the right sign. So rev-vdW-DF2 missed our pass mark (0.2 eV and 25%, with differences under 50% off and 85% right in sign). Trends between faces are barely tested. No measured case had a halogen, a precursor or a large ligand, or was on Mo or a compound.", "That check is of clean faces. Among spectators only two values were checked, water's binding among O on Ru and CO's barrier to burning among O on Rh (with 0.44 of a layer, against the measured 0.5), and the mean absolute error was 0.18 eV (20% of the mean size) in rev-vdW-DF2, 0.33 (37%) in r²SCAN+rVV10, 0.18 (21%) in optB88-vdW and 0.27 (30%) in RPBE. These are too few for a pass.", "A lower arrangement may exist. A fragment that is no step's reactant has seldom had such a start.", "Of 161 random states and tops on covered faces, a search twice as long from another seed found one lower by over 0.1 eV for 29 (18%), by 1.12 eV at most, and only a higher one for 25. It found one for 1 of the 2 that had none.", "In 14 random cases with no spin in the narrower cells, VASP's r²SCAN+rVV10 gave the saddles' heights over their two ends within 0.008 eV of this program's on average (1.0% of their mean size), and 0.04 eV at worst."], "search": "The learned potential PET-MAD relaxed 68 starts, and then 32 changes to the lowest. Some were set aside, as it bonded to a spectator (8 starts). Another learned potential relaxed the lowest again. DFT relaxed 5 of the proposed structures.", "reaction": "0.5 H2(g) → H*", "its_energy_eV": {"covered": {"rev-vdW-DF2": -0.6, "r²SCAN+rVV10": -0.72, "optB88-vdW": -0.56, "RPBE": -0.46, "range": "0.26 eV, 44% of their mean size (0.16 eV without RPBE)", "signs": "agree"}, "clean": {"rev-vdW-DF2": -0.77, "r²SCAN+rVV10": -0.9, "optB88-vdW": -0.75, "RPBE": -0.69}}, "rise_from_the_clean_face_eV": {"rev-vdW-DF2": 0.16, "r²SCAN+rVV10": 0.17, "optB88-vdW": 0.2, "RPBE": 0.23, "range": "0.07 eV, 37% of their mean size (0.04 eV without RPBE)", "signs": "agree"}, "in_rev-vdW-DF2": {"bonded": "H to 2 Mo", "bonded_on_the_clean_face": "H to 2 Mo", "bonds_to_the_slab_Å": {"H1–Mo(s)": [1.85, 1.87]}, "bader_charge_e": -0.41, "work_function_eV": {"the_layer_alone": 4.52, "with_it": 4.57}, "wavenumbers_cm-1": "416 1279 1373", "to_the_nearest_spectators_Å": ["H1–I(l) 3.16", "H1–I(l) 3.21", "H1–I(l) 3.22"], "structure_Å": "H1 0.00 0.00 1.32; Mo(s) -1.00 0.89 0.02; Mo(s) 0.96 -0.91 0.02; I(l) -2.56 1.52 2.38; I(l) 3.11 0.78 1.25; I(l) 1.76 -2.48 2.38"}, "run_times": ["a search for a fragment's layers with the learned potential PET-MAD (78 atoms): 1,413 s on 16 vCPUs (AMD EPYC).", "anneals by molecular dynamics, and relaxations with a learned potential, and not DFT (73 atoms): 92 s on one shared H100.", "relaxations with a learned potential, and not DFT, 2 runs (73 to 74 atoms): 1 s each on one shared H100.", "rev-vdW-DF2 relaxation of a slab in our DFT code, 9 runs (73 to 74 atoms): 95 to 455 s each on 16 vCPUs (AMD EPYC, Intel Xeon).", "rev-vdW-DF2 single point on a slab in our DFT code, with a search for lower electronic states, 4 runs (73 to 74 atoms): 36 to 824 s each on 16 vCPUs (AMD EPYC, Intel Xeon).", "a search for a fragment's poses with the learned potential PET-MAD (67 atoms): 62 s on 16 vCPUs (AMD EPYC).", "a search for a fragment's poses among spectators with the learned potential PET-MAD (74 atoms): 152 s on 16 vCPUs (AMD EPYC).", "r²SCAN+rVV10 single point on a slab in our DFT code, with a search for lower electronic states, 2 runs (73 to 74 atoms): 234 to 249 s each on 16 vCPUs (AMD EPYC, Intel Xeon).", "optB88-vdW single point on a slab in our DFT code, with a search for lower electronic states, 2 runs (73 to 74 atoms): 57 to 87 s each on 16 vCPUs (AMD EPYC).", "RPBE single point on a slab in our DFT code, with a search for lower electronic states, 2 runs (73 to 74 atoms): 60 to 69 s each on 16 vCPUs (AMD EPYC).", "rev-vdW-DF2 force constants of an adsorbate by finite differences in our DFT code (74 atoms): 135 s on 16 vCPUs (Intel Xeon)."]}